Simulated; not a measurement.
{"formula": "Y2Co2Ge2C", "space_group": "C2/m", "property": "magnetic moments under pressure", "method": {"name": "r²SCAN, from cells of slightly less and more volume with the shape and atoms relaxed, at 0 K", "program": "dft", "known_error": "In our tests of r²SCAN on three strongly magnetic metals, the net moment's fall with pressure was within 12% of the measured one in two of them, but three times too small in YFe₂, and in 29 crystals whose d ln m/d ln V was 1 or more, another meta-GGA found no magnetic order in half, and typically differed by a factor of two in the rest."}, "notes": ["The remaining notes are on the crystal's structure and ground state.", "r²SCAN can give a metal moments that are too large, or that the real one lacks, and can choose the wrong order."], "structure": {"cell": {"a": 10.728, "b": 3.926, "c": 6.833, "beta": 128.71}, "sites": [["Y", "4i", 0.4411, 0, 0.7069], ["Co", "4i", 0.1918, 0, 0.0831], ["Ge", "4i", 0.1624, 0, 0.7061], ["C", "2a", 0, 0, 0]], "relaxed_in": "r²SCAN", "starting_structure": "a calculated one from the Open Quantum Materials Database"}, "values": {"log_moment_slope_with_log_volume": 3.23, "hydrostatic_bulk_modulus_GPa": 116}, "ground_state": {"method": "r²SCAN", "program": "dft", "energy_above_hull_meV_per_atom": 0, "magnetic_order": "antiferromagnetic"}, "notes_on_the_results": {"notes": ["With 2% less and more volume (steps of 0.02 in ln V), and the shape and atoms relaxed, in the same magnetic order, the pressure changes by +2.43 and −2.22 GPa, which is a bulk modulus of 116 GPa. Each 1% of volume changes a by 0.37%, b by 0.26% and c by 0.34%, and the angles too.", "The integral of the spin density's size, which is 0.27 μB per atom, changes by −6.73% when squeezed and by +6.20% when stretched, so d ln m/d ln V is 3.23."]}, "run_times": {"this_property": ["r²SCAN relaxation in a fixed cell, 7 runs (14 atoms, 432 k-points, spin-polarised): from 35 s (2 steps) to 72 s (4 steps) on 16 vCPUs (AMD EPYC), summing to 6.2 min."]}}